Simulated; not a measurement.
{"material": "amorphous Si₅₃Al₃₇La₁₀ oxide", "family": "silicate glasses and oxynitrides", "design": {"base": "Si", "second": "La", "second_percent": 10, "third": "Al", "third_percent": 37, "fourth": null, "fourth_percent": 0, "nitrogen": 0}, "nominal_atomic_percent": {"Al": 13.38, "La": 3.62, "O": 63.83, "Si": 19.17}, "method": "One cell of this glass, which learned potentials quenched from the melt and DFT then relaxed. One cell's values scatter about the glass's. Springs kept the hot anions from pairing. So fast a quench leaves more disorder than a real glass has, and the composition may really crystallise or unmix. VASP then calculated the cells in r²SCAN+rVV10 at one k-point, without spin. A cell counts as relaxed if no force is over 0.15 eV/Å. A learned potential proposes how the ions follow a strain or a field, and directions in which it slides are pinned. That can leave one cell's modulus a fifth too high. The moduli are Voigt's averages, an upper bound. Neighbours are counted within 1.32 times the cation's usual distance to its three nearest anions, and their means are over the cations. The mean bond length averages each kind of bond's median. The formation energy is from the elements' crystals and molecules, whose runs had their own cutoff and k-meshes, with no correction. The electrons' responses are plain r²SCAN's. The spectrum is of independent electrons on a finer mesh, with the empty bands raised by HSE06's shift. Tauc's line is fitted where α is 30,000 to 200,000 per cm, and no gap is given where it ends well below the cells' lowest transitions. The index is at 633 nm, from ε∞ in a finite field, with that spectrum's dispersion.", "check_against_measurements": {"summary": "Against measurements on dense films and bulk glasses of oxides and oxynitrides, this method's mean error, and its root-mean-square error in a change, were: density 1% low and 5% (45 cases); Young's modulus 18% low and 21% (29 cases); index 1% high and 3% (34 cases); dielectric constant κ 3% low and 37% (76 cases); Tauc gap 13% low and 23% (31 cases, and 1 with no value). Over amorphous materials of all sorts, they were 1% high and 2% for 50 bond lengths, and 1% high and 13% for 53 coordination numbers. No formation energy or thermal conductivity was compared.", "properties": {"density": {"bar": "met", "least_change_taken_as_resolved": "12%"}, "Young's modulus": {"bar": "missed, with an error in a change of 21% (23% among films), against a bar of 11% and 64% for predicting no change", "least_change_taken_as_resolved": "26%"}, "refractive index": {"bar": "missed, with an error in a change of 4.1% among films, against a bar of 3.5% and 19% for predicting no change", "least_change_taken_as_resolved": "7%"}, "dielectric constant κ": {"bar": "missed, with an error in a change of 37% (45% among films), against a bar of 15% and 90% for predicting no change", "least_change_taken_as_resolved": "57%"}, "Tauc gap": {"bar": "missed, with an error in a change of 23%, against a bar of 9% and 39% for predicting no change", "least_change_taken_as_resolved": "26%"}, "mean bond length": {"bar": "missed, with an error in a change of 2.7% among films, against a bar of 2% and 22% for predicting no change", "least_change_taken_as_resolved": "4%"}, "mean coordination number": {"bar": "missed, with an error in a change of 13% (15% among films), against a bar of 10% and 69% for predicting no change", "least_change_taken_as_resolved": "17%"}}}, "atoms_in_the_cell": {"Al": 14, "La": 4, "O": 65, "Si": 19}, "density_g_per_cm3": 3.16, "youngs_modulus_gpa": 96.953, "mean_coordination": 4.595, "mean_bond_length_angstrom": 1.871, "formation_energy_ev_per_atom": -3.129, "bulk_modulus_gpa": 58.891, "shear_modulus_gpa": 39.553, "failures": [], "structure_from_the_learned_potential": {"cubic_cell_side_angstrom": 10.998, "positions_angstrom": {"Al": [[4.181, 3.334, 1.523], [7.338, 7.575, 1.118], [3.978, 10.278, 3.593], [8.834, 2.271, 6.438], [6.732, 2.314, 0.826], [1.23, 7.88, 10.743], [6.067, 3.114, 4.002], [3.357, 4.056, 4.788], [4.172, 10.339, 8.651], [5.15, 8.453, 6.103], [1.336, 0.968, 8.47], [3.677, 2.571, 7.517], [6.063, 9.19, 10.161], [2.313, 9.322, 7.082]], "La": [[0.817, 10.915, 1.154], [2.297, 7.398, 3.181], [6.27, 5.176, 6.635], [8.725, 5.948, 3.912]], "O": [[6.378, 4.565, 9.18], [9.531, 10.979, 10.544], [8.83, 5.319, 6.282], [6.764, 9.055, 8.541], [1.048, 1.291, 4.577], [8.18, 6.862, 8.099], [0.084, 6.546, 3.078], [4.536, 6.031, 10.34], [8.431, 2.767, 4.816], [7.716, 2.765, 10.448], [7.134, 6.122, 0.17], [3.147, 5.808, 4.947], [3.512, 3.007, 9.17], [8.303, 8.914, 6.418], [4.672, 1.014, 7.453], [10.699, 10.233, 3.887], [1.258, 10.189, 6.056], [7.142, 2.642, 2.598], [4.33, 8.636, 9.487], [6.18, 10.292, 5.969], [9.456, 8.962, 8.79], [4.543, 8.72, 4.298], [2.429, 10.544, 8.483], [1.715, 3.623, 5.028], [9.017, 7.3, 1.746], [2.124, 7.783, 6.239], [9.052, 4.585, 8.962], [7.642, 9.145, 0.098], [5.532, 8.122, 0.507], [6.046, 1.866, 5.234], [6.556, 4.72, 4.458], [9.324, 4.132, 2.747], [0.579, 9.499, 10.223], [5.151, 10.798, 10.25], [7.67, 2.955, 7.624], [6.876, 7.647, 2.823], [1.99, 1.97, 7.09], [1.368, 4.546, 9.651], [1.786, 7.244, 9.191], [0.137, 6.608, 0.267], [4.962, 1.776, 1.029], [10.859, 6.067, 7.923], [2.192, 10.083, 3.465], [1.292, 1.897, 9.966], [4.28, 3.641, 6.264], [8.082, 10.457, 4.236], [7.279, 0.629, 0.878], [4.003, 0.387, 4.9], [2.871, 0.179, 0.544], [0.595, 8.598, 1.627], [10.81, 0.203, 8.295], [9.212, 10.098, 1.883], [5.628, 4.045, 0.739], [4.09, 9.485, 7.048], [2.352, 5.393, 7.449], [10.567, 2.582, 6.461], [4.789, 10.41, 2.084], [4.322, 3.428, 3.339], [8.499, 0.562, 6.603], [6.248, 7.301, 5.202], [9.536, 1.392, 2.875], [4.451, 6.614, 2.856], [2.833, 7.763, 0.605], [2.683, 3.433, 0.697], [4.513, 6.901, 6.917]], "Si": [[10.613, 7.224, 1.655], [2.221, 3.245, 10.144], [9.32, 10.829, 3.309], [3.016, 6.456, 6.443], [9.317, 5.674, 7.784], [5.934, 5.231, 10.639], [8.164, 8.471, 7.989], [5.211, 0.691, 5.906], [10.344, 10.149, 9.371], [7.845, 10.362, 5.838], [4.45, 0.245, 0.744], [1.106, 10.688, 4.582], [0.996, 2.422, 5.775], [8.349, 10.533, 0.576], [7.766, 3.608, 9.109], [1.307, 5.805, 8.641], [4.181, 7.571, 10.741], [5.547, 7.423, 3.679], [8.709, 2.77, 3.252]]}}, "structure_relaxed_by_dft": {"cubic_cell_side_angstrom": 10.963, "positions_angstrom": {"Al": [[4.187, 3.33, 1.54], [7.308, 7.548, 1.098], [3.941, 10.235, 3.596], [8.816, 2.249, 6.413], [6.702, 2.295, 0.823], [1.227, 7.919, 10.696], [6.087, 3.078, 4.002], [3.38, 4.028, 4.776], [4.151, 10.318, 8.62], [5.135, 8.44, 6.09], [1.336, 0.995, 8.473], [3.687, 2.573, 7.518], [6.033, 9.155, 10.113], [2.28, 9.273, 7.089]], "La": [[0.767, 10.93, 1.17], [2.293, 7.357, 3.168], [6.274, 5.175, 6.613], [8.725, 5.931, 3.887]], "O": [[6.359, 4.526, 9.146], [9.465, 0.016, 10.504], [8.819, 5.303, 6.264], [6.73, 9.02, 8.49], [1.037, 1.264, 4.594], [8.16, 6.836, 8.095], [0.104, 6.502, 3.006], [4.505, 5.992, 10.317], [8.414, 2.713, 4.781], [7.7, 2.718, 10.412], [7.12, 6.103, 0.141], [3.183, 5.776, 4.932], [3.52, 3.02, 9.169], [8.287, 8.862, 6.375], [4.667, 1.005, 7.455], [10.634, 10.175, 3.894], [1.186, 10.12, 6.083], [7.134, 2.617, 2.581], [4.316, 8.607, 9.453], [6.147, 10.227, 5.96], [9.426, 8.97, 8.742], [4.521, 8.677, 4.281], [2.41, 10.531, 8.472], [1.729, 3.606, 4.999], [8.985, 7.284, 1.723], [2.131, 7.758, 6.179], [9.03, 4.552, 8.935], [7.619, 9.1, 0.065], [5.516, 8.089, 0.505], [6.044, 1.816, 5.212], [6.569, 4.694, 4.44], [9.319, 4.108, 2.714], [0.564, 9.529, 10.182], [5.113, 10.765, 10.221], [7.651, 2.924, 7.588], [6.862, 7.617, 2.808], [2.0, 1.98, 7.087], [1.384, 4.586, 9.651], [1.799, 7.293, 9.129], [0.106, 6.634, 0.178], [4.933, 1.769, 1.036], [10.829, 6.078, 7.918], [2.161, 10.025, 3.488], [1.293, 1.934, 9.963], [4.294, 3.622, 6.255], [8.018, 10.415, 4.2], [7.217, 0.6, 0.889], [3.959, 0.376, 4.908], [2.834, 0.193, 0.577], [0.589, 8.58, 1.591], [10.753, 0.285, 8.273], [9.172, 10.037, 1.864], [5.634, 4.018, 0.74], [4.054, 9.457, 7.028], [2.343, 5.383, 7.428], [10.537, 2.603, 6.447], [4.763, 10.359, 2.09], [4.341, 3.391, 3.346], [8.479, 0.54, 6.577], [6.227, 7.273, 5.188], [9.524, 1.364, 2.83], [4.444, 6.573, 2.822], [2.816, 7.748, 0.602], [2.687, 3.491, 0.731], [4.51, 6.891, 6.918]], "Si": [[10.576, 7.2, 1.599], [2.227, 3.28, 10.143], [9.271, 10.775, 3.288], [3.024, 6.436, 6.418], [9.299, 5.653, 7.771], [5.915, 5.203, 10.599], [8.14, 8.442, 7.954], [5.182, 0.67, 5.9], [10.293, 10.17, 9.327], [7.811, 10.312, 5.809], [4.42, 0.237, 0.753], [1.074, 10.624, 4.604], [1.004, 2.419, 5.77], [8.302, 10.489, 0.568], [7.747, 3.567, 9.076], [1.316, 5.831, 8.624], [4.162, 7.541, 10.704], [5.529, 7.394, 3.662], [8.702, 2.747, 3.218]]}}, "run_times": ["melt and quench on the learned potential PET-MAD-S 1.6 (with VASP's single points, to correct its pressure), 6 runs (97 to 102 atoms): 3,992 to 4,408 s each on 4 vCPUs (Intel Xeon).", "r²SCAN+rVV10 relaxation in VASP, 6 runs (97 to 102 atoms): 222 to 847 s each on 16 vCPUs (AMD EPYC, Intel Xeon).", "r²SCAN response to a field in VASP, 4 runs (97 to 102 atoms): 985 to 1,653 s each on 16 vCPUs (AMD EPYC, Intel Xeon).", "r²SCAN+rVV10 force constants in VASP, 4 runs (97 to 102 atoms): 397 to 529 s each on 16 vCPUs (AMD EPYC, Intel Xeon).", "r²SCAN+rVV10 elastic constants in VASP, 6 runs (97 to 102 atoms): 589 to 1,686 s each on 16 vCPUs (AMD EPYC, Intel Xeon).", "HSE06 levels in VASP, 4 runs (97 to 102 atoms): 71 to 345 s each on 16 vCPUs (AMD EPYC, Intel Xeon).", "r²SCAN optical spectrum in VASP, 4 runs (97 to 102 atoms): 355 to 450 s each on 16 vCPUs (AMD EPYC).", "r²SCAN response to a field in VASP (again, by damped steps, as the Born charges had missed their sum rule) (102 atoms): 1,210 s on 16 vCPUs (AMD EPYC)."]}